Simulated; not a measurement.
{"formula": "CaPb3Br8", "space_group": "R-3m", "property": "band gap", "method": {"name": "HSE06, without phonons or spin–orbit coupling, but for the values that name the coupling", "program": "dft", "known_error": "In our tests on ten halides of Tl or Pb, HSE06 without spin–orbit coupling missed the measured gap by 0.3 eV on average, either way."}, "notes": ["The change that spin–orbit coupling makes to the gap is from HSE06 made self-consistent with it.", "In our tests on five halides of Tl or Pb, HSE06's gap with the coupling was 0.4 to 1.0 eV narrower than the measured one.", "Coordinates of k are in the reciprocal axes of the conventional cell."], "structure": {"cell": {"a": 8.774, "c": 18.637}, "sites": [["Ca", "3a", 0, 0, 0], ["Pb", "9e", 0.5, 0, 0], ["Br", "6c", 0, 0, 0.2444], ["Br", "18h", 0.16, 0.84, 0.0859]], "relaxed_in": "r²SCAN+rVV10", "starting_structure": "a calculated one from the Alexandria database"}, "values": {"band_gap_eV": 3.72, "gap_type": "indirect", "valence_top_at": "zone-boundary point k = (0, 0.5, 1)", "conduction_bottom_at": "zone-boundary point k = (0, 0, 1.5)", "least_direct_gap_eV": 3.8, "least_direct_gap_at": "zone-boundary point k = (0, 0, 1.5)", "band_gap_with_spin_orbit_eV": 3.19, "least_direct_gap_with_spin_orbit_eV": 3.26}, "ground_state": {"method": "r²SCAN+rVV10", "program": "dft", "energy_above_hull_meV_per_atom": 29, "band_gap_eV": 3.24, "band_gap_with_spin_orbit_eV": 2.71, "magnetic_order": "none"}, "run_times": {"this_property": ["HSE06 single point with band energies, 2 runs (12 atoms): 15 s (2×2×2 k-mesh, bands at 1 k-point) and 35 s (16 k-points, bands at 2 k-points) on 16 vCPUs (Intel Xeon).", "HSE06+SOC single point with band energies (12 atoms, 2×2×2 k-mesh, bands at 1 k-point): 67 s on 16 vCPUs (Intel Xeon).", "Together these used 31 vCPU-minutes."]}}